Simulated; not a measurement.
{"fragment": "MoI4", "formula": "MoI4", "covered_by": "CH3*, 8 in the cell, or 7.1 a nm²", "face": "Mo(110)", "about": "Part of a network of reactions for the thermal atomic layer deposition of Mo on itself. The slab was cut from the crystal at rev-vdW-DF2's lattice (a = 3.149 Å), and is 6.7 Å thick, with its lowest 50% of atoms held. In rev-vdW-DF2's tests of this slab with Cl, CO and an adatom, a finer k-mesh than the energies' moved an energy of adsorption by up to 0.03 eV (1.5%), a wider cell (where the site was the same) by 0.02 eV (0.8%), and more held layers by 0.02 eV (0.9%), where the percentages are of those energies' mean size. ", "method": "Plane-wave PAW DFT in our DFT code. rev-vdW-DF2 made the structures and vibrations, from starts that learned potentials proposed, and r²SCAN+rVV10, optB88-vdW and RPBE are single points on those structures. optB88-vdW is close kin to rev-vdW-DF2, so their agreement shows little. RPBE has no dispersion, so it binds large fragments too weakly, to the slab and to each other. A star marks what is adsorbed. Energies are electronic, with no zero-point energy unless they say so. PET-MAD ran with D3 dispersion. The slab is Mo64, with its lowest 32 atoms held, in a cell of 1.12 nm² by 27.5 Å, with a dipole correction. Its k-mesh is 2×2 shifted for structures and 3×3 for energies, which are extrapolated from a Gaussian smearing of 0.2 eV. Each energy had a search for lower electronic states. rev-vdW-DF2's also tested for a magnet, and the other methods have spin only where it found one. In a bond or a structure the slab's atoms are marked (s) and the layer's (l), and z is from the slab's highest atom under the layer alone. Atoms count as bonded within 1.22 times the sum of their covalent radii plus 0.1 Å, and hollows of different stacking aren't told apart. Wavenumbers are with the slab held still, so by the reduced mass the stretch of a bond to one of its atoms is too low, by up to about half where that atom is much the lighter. The layer is held still too, so the stretch of a heavy atom's bond to one of its light atoms can be several times too low. The layer's copies are spectators, and whatever the equation names is added to them. Every structure has that same count, which stay whole on the slab but are arranged anew, and its energy is taken against the layer alone, as its own search arranged it, which needn't be the lowest way. What is added can squeeze the spectators into the rest of a small cell, which can cost more than on a wide face at this coverage. Only a metal atom that is added, bare or in a complex, may bond to spectators, and not if one of its ligands is their like. Any other bond to one counts as another species, and so as another step. Whether such a layer would form, or last at a process's temperature, isn't tested here.", "the_layer_alone_in_rev-vdW-DF2": {"copies_by_their_bonds": {"C to 2 Mo; H to 1 Mo": 3, "C to 3 Mo": 3, "C to 2 Mo": 2}}, "known_errors": ["Against 9 binding energies of H, O and small molecules on Ru, Rh and Ir, derived from measurements, the mean absolute error was 0.33 eV (29% of the mean size) in rev-vdW-DF2, 0.49 (43%) in r²SCAN+rVV10, 0.33 (29%) in optB88-vdW and 0.29 (25%) in RPBE. In rev-vdW-DF2, all of them were too strong. RPBE's error is mostly that of NH₃ and two alkanes, which it binds too weakly or not at all. In rev-vdW-DF2, 7 differences between them of over 0.2 eV (0.61 on average) were 25% off, and 100% had the right sign. So rev-vdW-DF2 missed our pass mark (0.2 eV and 25%, with differences under 50% off and 85% right in sign). Trends between faces are barely tested. No measured case had a halogen, a precursor or a large ligand, or was on Mo or a compound.", "In all 26 whole reactions that were checked against tabulated enthalpies (of metal halides, carbonyls and RuO₄), all four methods put the way from the gaseous precursor to the film too far uphill, by a mean 1.6 to 1.9 eV a molecule (47% to 57% of the mean size). Their spread doesn't show this error, and how it's shared among the steps is unknown.", "That check is of clean faces. Among spectators only two values were checked, water's binding among O on Ru and CO's barrier to burning among O on Rh (with 0.44 of a layer, against the measured 0.5), and the mean absolute error was 0.18 eV (20% of the mean size) in rev-vdW-DF2, 0.33 (37%) in r²SCAN+rVV10, 0.18 (21%) in optB88-vdW and 0.27 (30%) in RPBE. These are too few for a pass.", "A lower arrangement may exist. A fragment that is no step's reactant has seldom had such a start.", "Of 161 random states and tops on covered faces, a search twice as long from another seed found one lower by over 0.1 eV for 29 (18%), by 1.12 eV at most, and only a higher one for 25. It found one for 1 of the 2 that had none.", "In 14 random cases with no spin in the narrower cells, VASP's r²SCAN+rVV10 gave the saddles' heights over their two ends within 0.008 eV of this program's on average (1.0% of their mean size), and 0.04 eV at worst."], "search": "The learned potential PET-MAD relaxed 56 starts, and then 32 changes to the lowest. The starts brought the free molecule down onto the layer or into a hole in it, so a lower form may lie behind a barrier. Some were set aside, as a spectator rose out of contact with the slab (1 start). Another learned potential relaxed the lowest again. DFT relaxed 6 of the proposed structures.", "reaction": "MoI4(g) → MoI4*", "its_energy_eV": {"covered": {"rev-vdW-DF2": -1.26, "r²SCAN+rVV10": -1.26, "optB88-vdW": -0.94, "RPBE": 2.01, "range": "3.27 eV, 239% of their mean size (0.32 eV without RPBE)", "signs": "differ, but only by RPBE's"}}, "entrance": "PET-MAD pressed the molecule through the layer onto the slab and lifted it off in several ways, and DFT relaxed only the highest point of the lowest one or two, with the height of its centre held and springs that keep its bonds from stretching far, which can raise it. A point whose layer then moved by over 0.8 Å is passed over, so the easiest way in may be lower. It lay 3.2 Å from the slab, and at -0.50 eV against the free molecule in rev-vdW-DF2. So no clear barrier over the gas was seen, but the potential may hide one further in. The layer moved by up to 0.8 Å in that relaxation, so a point further in may lie higher.", "in_rev-vdW-DF2": {"bonded": "Mo to 4 Mo; I to 2 Mo; I to 3 Mo", "bonds_to_the_slab_Å": {"Mo1–Mo(s)": [2.61, 2.72, 2.73, 3.25], "I4–Mo(s)": [2.87, 3.08], "I5–Mo(s)": [2.84, 2.89, 2.95]}, "own_bonds_Å": {"Mo1–I2": 2.89, "Mo1–I3": 2.9, "Mo1–I4": 2.68, "Mo1–I5": 2.66}, "bader_charge_e": -0.89, "bader_charges_e": {"Mo1": 0.49, "I2": -0.45, "I3": -0.42, "I4": -0.27, "I5": -0.25}, "work_function_eV": {"the_layer_alone": 3.7, "with_it": 5.07}, "wavenumbers_cm-1": "38 51 60 72 79 86 89 96 104 113 115 135 164 187 259", "to_the_nearest_spectators_Å": ["I4–H(l) 2.56", "I3–H(l) 2.57", "Mo1–H(l) 2.68"], "structure_Å": "Mo1 0.00 0.00 1.97; I2 -0.16 -2.04 4.01; I3 0.15 1.73 4.30; I4 -2.59 0.45 2.49; I5 2.64 -0.02 2.28; Mo(s) 2.02 -1.63 0.02; Mo(s) 1.23 1.00 -0.10; Mo(s) -0.64 -1.57 -0.17; Mo(s) -1.47 0.95 -0.10; Mo(s) -4.21 0.89 -0.09; Mo(s) 4.05 0.91 -0.06; H(l) -3.47 -1.87 1.86; H(l) 1.47 2.78 2.36; H(l) 1.38 -2.28 1.77"}, "notes": ["On the clean face it relaxed to MoI2* + 2 I*."], "doubts": ["Some of these results are doubtful; see the notes after them."], "notes_on_the_results": {"doubts": ["In rev-vdW-DF2 2 of 6 starts of MoI4* didn't stay as they were. The lowest of those bonded to a spectator, or changed or pushed off one, 0.52 eV below the given state, which may be short-lived."]}, "run_times": ["a search for a fragment's layers with the learned potential PET-MAD (128 atoms): 2,259 s on 16 vCPUs (AMD EPYC).", "anneals by molecular dynamics, and relaxations with a learned potential, and not DFT (96 atoms): 105 s on one shared H100.", "relaxations with a learned potential, and not DFT, 2 runs (96 to 101 atoms): 1 s each on one shared H100.", "rev-vdW-DF2 relaxation of a slab in our DFT code, 11 runs (96 to 101 atoms): 73 to 684 s each on 16 vCPUs (AMD EPYC, Intel Xeon).", "rev-vdW-DF2 single point on a slab in our DFT code, with a search for lower electronic states, 4 runs (96 to 101 atoms): 129 to 804 s each on 16 vCPUs (AMD EPYC, Intel Xeon).", "a search for a fragment's poses with the learned potential PET-MAD (69 atoms): 410 s on 16 vCPUs (AMD EPYC).", "a search for a fragment's poses among spectators with the learned potential PET-MAD (101 atoms): 649 s on 16 vCPUs (AMD EPYC).", "r²SCAN+rVV10 single point on a slab in our DFT code, with a search for lower electronic states, 2 runs (96 to 101 atoms): 362 to 445 s each on 16 vCPUs (Intel Xeon).", "optB88-vdW single point on a slab in our DFT code, with a search for lower electronic states, 2 runs (96 to 101 atoms): 65 to 152 s each on 16 vCPUs (AMD EPYC, Intel Xeon).", "RPBE single point on a slab in our DFT code, with a search for lower electronic states, 2 runs (96 to 101 atoms): 137 to 222 s each on 16 vCPUs (Intel Xeon).", "rev-vdW-DF2 force constants of an adsorbate by finite differences in our DFT code (101 atoms): 836 s on 16 vCPUs (Intel Xeon).", "rev-vdW-DF2 relaxation with a molecule's height held in our DFT code, with the learned potential PET-MAD choosing the steps, 2 runs (101 atoms): 387 to 802 s each on 16 vCPUs (AMD EPYC, Intel Xeon).", "rev-vdW-DF2 single point on a slab in our DFT code, with a search for lower electronic states (101 atoms): 222 s on 32 vCPUs (AMD EPYC).", "r²SCAN+rVV10 single point on a slab in our DFT code, with a search for lower electronic states (101 atoms): 366 s on 32 vCPUs (Intel Xeon).", "optB88-vdW single point on a slab in our DFT code, with a search for lower electronic states (101 atoms): 181 s on 32 vCPUs (AMD EPYC).", "RPBE single point on a slab in our DFT code, with a search for lower electronic states (101 atoms): 142 s on 32 vCPUs (AMD EPYC)."]}